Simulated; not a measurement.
{"fragment": "MoOCl4", "formula": "MoOCl4", "covered_by": "O*, 7 in the cell, or 6.2 a nm²", "face": "Mo(110)", "about": "Part of a network of reactions for the thermal atomic layer deposition of Mo on itself. The slab was cut from the crystal at rev-vdW-DF2's lattice (a = 3.149 Å), and is 6.7 Å thick, with its lowest 50% of atoms held. In rev-vdW-DF2's tests of this slab with Cl, CO and an adatom, a finer k-mesh than the energies' moved an energy of adsorption by up to 0.03 eV (1.5%), a wider cell (where the site was the same) by 0.02 eV (0.8%), and more held layers by 0.02 eV (0.9%), where the percentages are of those energies' mean size. ", "method": "Plane-wave PAW DFT in our DFT code. rev-vdW-DF2 made the structures and vibrations, from starts that learned potentials proposed, and r²SCAN+rVV10, optB88-vdW and RPBE are single points on those structures. optB88-vdW is close kin to rev-vdW-DF2, so their agreement shows little. RPBE has no dispersion, so it binds large fragments too weakly, to the slab and to each other. A star marks what is adsorbed. Energies are electronic, with no zero-point energy unless they say so. PET-MAD ran with D3 dispersion. The slab is Mo64, with its lowest 32 atoms held, in a cell of 1.12 nm² by 25 Å, with a dipole correction. Its k-mesh is 2×2 shifted for structures and 3×3 for energies, which are extrapolated from a Gaussian smearing of 0.2 eV. Each energy had a search for lower electronic states. rev-vdW-DF2's also tested for a magnet, and the other methods have spin only where it found one. In a bond or a structure the slab's atoms are marked (s) and the layer's (l), and z is from the slab's highest atom under the layer alone. Atoms count as bonded within 1.22 times the sum of their covalent radii plus 0.1 Å, and hollows of different stacking aren't told apart. Wavenumbers are with the slab held still, so by the reduced mass the stretch of a bond to one of its atoms is too low, by up to about half where that atom is much the lighter. The layer is held still too, so the stretch of a heavy atom's bond to one of its light atoms can be several times too low. The layer's copies are spectators, and whatever the equation names is added to them. Every structure has that same count, which stay whole on the slab but are arranged anew, and its energy is taken against the layer alone, as its own search arranged it, which needn't be the lowest way. What is added can squeeze the spectators into the rest of a small cell, which can cost more than on a wide face at this coverage. Only a metal atom that is added, bare or in a complex, may bond to spectators, and not if one of its ligands is their like. Any other bond to one counts as another species, and so as another step. Whether such a layer would form, or last at a process's temperature, isn't tested here.", "the_layer_alone_in_rev-vdW-DF2": {"copies_by_their_bonds": {"O to 3 Mo": 7}}, "known_errors": ["Against 9 binding energies of H, O and small molecules on Ru, Rh and Ir, derived from measurements, the mean absolute error was 0.33 eV (29% of the mean size) in rev-vdW-DF2, 0.49 (43%) in r²SCAN+rVV10, 0.33 (29%) in optB88-vdW and 0.29 (25%) in RPBE. In rev-vdW-DF2, all of them were too strong. RPBE's error is mostly that of NH₃ and two alkanes, which it binds too weakly or not at all. In rev-vdW-DF2, 7 differences between them of over 0.2 eV (0.61 on average) were 25% off, and 100% had the right sign. So rev-vdW-DF2 missed our pass mark (0.2 eV and 25%, with differences under 50% off and 85% right in sign). Trends between faces are barely tested. No measured case had a halogen, a precursor or a large ligand, or was on Mo or a compound.", "In all 26 whole reactions that were checked against tabulated enthalpies (of metal halides, carbonyls and RuO₄), all four methods put the way from the gaseous precursor to the film too far uphill, by a mean 1.6 to 1.9 eV a molecule (47% to 57% of the mean size). Their spread doesn't show this error, and how it's shared among the steps is unknown.", "That check is of clean faces. Among spectators only two values were checked, water's binding among O on Ru and CO's barrier to burning among O on Rh (with 0.44 of a layer, against the measured 0.5), and the mean absolute error was 0.18 eV (20% of the mean size) in rev-vdW-DF2, 0.33 (37%) in r²SCAN+rVV10, 0.18 (21%) in optB88-vdW and 0.27 (30%) in RPBE. These are too few for a pass.", "A lower arrangement may exist. A fragment that is no step's reactant has seldom had such a start.", "Of 161 random states and tops on covered faces, a search twice as long from another seed found one lower by over 0.1 eV for 29 (18%), by 1.12 eV at most, and only a higher one for 25. It found one for 1 of the 2 that had none.", "In 14 random cases with no spin in the narrower cells, VASP's r²SCAN+rVV10 gave the saddles' heights over their two ends within 0.008 eV of this program's on average (1.0% of their mean size), and 0.04 eV at worst."], "search": "The learned potential PET-MAD relaxed 56 starts, and then 64 changes to the lowest. The starts brought the free molecule down onto the layer or into a hole in it, or took its poses from the clean face, so a lower form may lie behind a barrier. One more had DFT's state on the clean face, held while the spectators settled. Some were set aside, as it bonded to a spectator (13 starts); it broke up (9 starts). Another learned potential relaxed the lowest again. DFT relaxed 6 of the proposed structures.", "reaction": "MoOCl4(g) → MoOCl4*", "its_energy_eV": {"covered": {"rev-vdW-DF2": -5.0, "r²SCAN+rVV10": -5.69, "optB88-vdW": -4.85, "RPBE": -2.58, "range": "3.11 eV, 69% of their mean size (0.84 eV without RPBE)", "signs": "agree"}, "clean": {"rev-vdW-DF2": -6.07, "r²SCAN+rVV10": -6.79, "optB88-vdW": -5.98, "RPBE": -3.88}}, "rise_from_the_clean_face_eV": {"rev-vdW-DF2": 1.07, "r²SCAN+rVV10": 1.1, "optB88-vdW": 1.13, "RPBE": 1.31, "range": "0.24 eV, 21% of their mean size (0.06 eV without RPBE)", "signs": "agree"}, "in_rev-vdW-DF2": {"bonded": "Mo to 4 Mo; Cl to 2 Mo; Cl to 3 Mo (×2); O to 3 Mo", "bonded_on_the_clean_face": "Mo to 4 Mo; Cl to 3 Mo (×2); Cl to 2 Mo; O to 3 Mo", "bonds_to_the_slab_Å": {"Mo1–Mo(s)": [2.61, 2.63, 2.67, 3.42], "Cl2–Mo(s)": [2.56, 2.84], "Cl3–Mo(s)": [2.63, 2.65, 2.96], "Cl5–Mo(s)": [2.58, 2.6, 2.75], "O6–Mo(s)": [2.1, 2.13, 2.16]}, "own_bonds_Å": {"Mo1–Cl2": 2.47, "Mo1–Cl3": 2.42, "Mo1–Cl4": 2.35, "Mo1–Cl5": 2.65, "Mo1–O6": 2.14}, "bader_charge_e": -2.02, "bader_charges_e": {"Mo1": 1.15, "Cl2": -0.52, "Cl3": -0.52, "Cl4": -0.51, "Cl5": -0.52, "O6": -1.09}, "work_function_eV": {"the_layer_alone": 5.21, "with_it": 5.92}, "wavenumbers_cm-1": "55 68 78 100 109 125 147 174 185 190 197 232 275 289 306 350 415 442", "to_the_nearest_spectators_Å": ["Cl5–O(l) 2.99", "Cl2–O(l) 3.05", "Cl5–O(l) 3.31"], "structure_Å": "Mo1 0.00 0.00 1.95; Cl2 -2.27 -0.91 2.31; Cl3 -0.82 2.27 2.09; Cl4 0.59 -0.08 4.22; Cl5 1.00 -2.45 2.00; O6 1.90 0.74 1.30; Mo(s) -2.18 1.66 -0.10; Mo(s) -1.32 -1.00 -0.07; Mo(s) 0.55 1.67 -0.06; Mo(s) 1.47 -0.90 -0.03; Mo(s) -3.96 -1.00 0.03; Mo(s) -0.28 4.23 -0.06; Mo(s) -0.53 -3.52 -0.02; Mo(s) 2.33 -3.43 0.01; Mo(s) 3.23 1.83 0.09; O(l) 2.01 -5.12 1.11; O(l) -4.47 -2.66 1.14; O(l) -0.68 -5.17 1.17"}, "doubts": ["Some of these results are doubtful; see the notes after them."], "notes_on_the_results": {"doubts": ["In rev-vdW-DF2 2 of 6 starts of MoOCl4* didn't stay as they were. The lowest of those became MoOCl3* + Cl*, 0.50 eV below the given state, which may be short-lived.", "On PET-MAD 21 of 56 starts of MoOCl4* broke up, so it may split where it reaches the slab, as most of those starts put it in a ready hole in the layer. Its state is only the lowest that stayed whole.", "In rev-vdW-DF2 2 of 4 starts of MoOCl4* on the clean face didn't stay as they were. The lowest of those became MoOCl2* + 2 Cl*, 1.17 eV below the given state, which may be short-lived.", "On PET-MAD 63 of 64 starts of MoOCl4* on the clean face broke up, so it may split as it lands. Its state is only the lowest that stayed whole."]}, "run_times": ["a search for a fragment's layers with the learned potential PET-MAD (89 atoms): 1,288 s on 16 vCPUs (AMD EPYC).", "anneals by molecular dynamics, and relaxations with a learned potential, and not DFT (71 atoms): 128 s on one shared H100.", "relaxations with a learned potential, and not DFT, 2 runs (71 to 77 atoms): 1 to 2 s each on one shared H100.", "rev-vdW-DF2 relaxation of a slab in our DFT code, 10 runs (71 to 77 atoms): 40 to 321 s each on 16 vCPUs (AMD EPYC, Intel Xeon).", "rev-vdW-DF2 single point on a slab in our DFT code, with a search for lower electronic states, 8 runs (71 to 77 atoms): 19 to 497 s each on 16 vCPUs (AMD EPYC).", "a search for a fragment's poses with the learned potential PET-MAD (70 atoms): 375 s on 16 vCPUs (AMD EPYC).", "a search for a fragment's poses among spectators with the learned potential PET-MAD, 2 runs (77 atoms): 410 to 596 s each on 16 vCPUs (AMD EPYC).", "a search for spectators' places around a held fragment with the learned potential PET-MAD (77 atoms): 56 s on 16 vCPUs (Intel Xeon).", "r²SCAN+rVV10 single point on a slab in our DFT code, with a search for lower electronic states, 4 runs (71 to 77 atoms): 125 to 962 s each on 16 vCPUs (AMD EPYC).", "optB88-vdW single point on a slab in our DFT code, with a search for lower electronic states, 4 runs (71 to 77 atoms): 41 to 525 s each on 16 vCPUs (AMD EPYC).", "RPBE single point on a slab in our DFT code, with a search for lower electronic states, 4 runs (71 to 77 atoms): 33 to 327 s each on 16 vCPUs (AMD EPYC).", "rev-vdW-DF2 force constants of an adsorbate by finite differences in our DFT code (77 atoms): 420 s on 16 vCPUs (AMD EPYC).", "rev-vdW-DF2 relaxation with a molecule's height held in our DFT code, with the learned potential PET-MAD choosing the steps (77 atoms): 387 s on 16 vCPUs (AMD EPYC)."]}